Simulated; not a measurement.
{"material": "amorphous Y₀.₉B₀.₁O₁.₂₉N₀.₁₄ on 4H-SiC", "family": "amorphous insulators on GaN and silicon carbide", "design": {"channel": "4H-SiC", "host": "Y", "guest": "B", "share": 0.1, "nitrogen": 0.1}, "what": "one periodic stack of amorphous Y₀.₉B₀.₁O₁.₂₉N₀.₁₄ and 4H-SiC(0001), with two interfaces", "formula": "Y35B4C120H24N7O60Si120", "method": "Quenched from the melt with the learned potential PET-MAD, and partly relaxed in r²SCAN with the channel's inner planes held. The barriers use this stack's line-up, HSE06 edges for the channel, and dielectric-dependent PBE0 edges for the vibrating glass. The channel is two mirrored halves, whose backs are capped with hydrogen and face each other across a gap.", "check_against_measurements": {"summary": "Barriers for holes were compared with 18 photoemission values from three groups, mostly of simple oxides on GaN. A change of insulator within one group's values was 0.63 eV off, against 1.03 eV for predicting no change, but among the metal oxides alone it was hardly better than predicting no change. Barriers for electrons failed the same check (1.6 eV off, no better than no change), and oxynitrides, the interface's own dipole and the other properties are unchecked.", "properties": {"barrier for holes": {"bar": "missed, with an error in a change of 0.63 eV, where 0.5 was allowed and predicting no change gives 1.03", "least_change_taken_as_resolved": "0.65 eV"}}, "failed": {"barrier for electrons": "an error in a change of 1.63 eV, against a bar of 0.50 and 1.60 for predicting no change"}}, "known_limit": "Against 12 measured cases on GaN and SiC, ten of this method's conduction edges were within about 0.8 eV, as often high as low. MgO's was about 3 eV too low, and that of an oxide of Al and Ti 1.5 eV too high. So a change in the barrier for electrons between insulators was no better than predicting none.", "caveats": ["By our own rule, a cell is partly crystallised if its cations' strongest Bragg peak is over half a perfect crystal's. Glassy ones have 0.15 to 0.4 of it, and some lie between.", "The hybrid's gaps of these glasses can miss those of real films by about 2 eV either way. Silica's is 9.9 eV against a measured 8.9 (Afanas'ev and Stesmans, 2000), and MgO's barriers on GaN are 2.3 eV for holes and 0.1 for electrons, against a measured 1.2 and 2.8 (Supardan and colleagues, 2019)."], "quench_ps": 13.8, "partly_crystallised": false, "strongest_bragg_peak_of_the_cations": 0.384, "barriers_ev": {"electrons": 0.675, "holes": 1.002}, "r2scan_gap_at_one_k_point_ev": 0.957, "largest_force_left_ev_angstrom": 0.107, "structure_from_learned_potential": {"lattice_angstrom": [[9.228, 5.328, 0.0], [-9.228, 5.328, 0.0], [0.0, 0.0, 45.323]], "sites_fractional": [["Si", 0.0024, 0.4998, 0.6035], ["Si", 0.1679, 0.8345, 0.6044], ["Si", 0.008, 0.0036, 0.6058], ["Si", 0.1687, 0.3335, 0.6045], ["Si", 0.3364, 0.6682, 0.6042], ["Si", 0.3372, 0.1697, 0.6046], ["Si", 0.5059, 0.5061, 0.605], ["Si", 0.6724, 0.8387, 0.6054], ["Si", 0.4976, 0.9991, 0.6058], ["Si", 0.6706, 0.3349, 0.6065], ["Si", 0.8381, 0.6694, 0.6063], ["Si", 0.8337, 0.1678, 0.6045], ["C", 0.1692, 0.6682, 0.5907], ["C", 0.3337, 0.0013, 0.591], ["C", 0.1705, 0.169, 0.5908], ["C", 0.3358, 0.5009, 0.5911], ["C", 0.5033, 0.8352, 0.5913], ["C", 0.5047, 0.3372, 0.5918], ["C", 0.6721, 0.6712, 0.5916], ["C", 0.839, 0.0032, 0.5917], ["C", 0.6663, 0.1668, 0.5915], ["C", 0.8354, 0.5019, 0.5916], ["C", 0.002, 0.8349, 0.5912], ["C", 0.0019, 0.3329, 0.5906], ["Si", 0.1671, 0.6671, 0.5489], ["Si", 0.3334, 0.0003, 0.5492], ["Si", 0.167, 0.1668, 0.5491], ["Si", 0.3337, 0.5, 0.5491], ["Si", 0.5007, 0.8338, 0.5494], ["Si", 0.501, 0.334, 0.5496], ["Si", 0.6678, 0.6675, 0.5495], ["Si", 0.8343, 0.0004, 0.5495], ["Si", 0.6662, 0.1667, 0.5495], ["Si", 0.8332, 0.5003, 0.5495], ["Si", 1.0, 0.8335, 0.5494], ["Si", 0.0001, 0.3329, 0.5489], ["C", 0.1667, 0.5, 0.5353], ["C", 0.3333, 0.8333, 0.5353], ["C", 0.1667, 1.0, 0.5353], ["C", 0.3333, 0.3333, 0.5353], ["C", 0.5, 0.6667, 0.5353], ["C", 0.5, 0.1667, 0.5353], ["C", 0.6667, 0.5, 0.5353], ["C", 0.8333, 0.8333, 0.5353], ["C", 0.6667, 1.0, 0.5353], ["C", 0.8333, 0.3333, 0.5353], ["C", 0.0, 0.6667, 0.5353], ["C", 0.0, 0.1667, 0.5353], ["Si", 0.1667, 0.5, 0.4935], ["Si", 0.3333, 0.8333, 0.4935], ["Si", 0.1667, 1.0, 0.4935], ["Si", 0.3333, 0.3333, 0.4935], ["Si", 0.5, 0.6667, 0.4935], ["Si", 0.5, 0.1667, 0.4935], ["Si", 0.6667, 0.5, 0.4935], ["Si", 0.8333, 0.8333, 0.4935], ["Si", 0.6667, 1.0, 0.4935], ["Si", 0.8333, 0.3333, 0.4935], ["Si", 0.0, 0.6667, 0.4935], ["Si", 0.0, 0.1667, 0.4935], ["C", 0.1667, 0.6667, 0.4796], ["C", 0.3333, 0.0, 0.4796], ["C", 0.1667, 0.1667, 0.4796], ["C", 0.3333, 0.5, 0.4796], ["C", 0.5, 0.8333, 0.4796], ["C", 0.5, 0.3333, 0.4796], ["C", 0.6667, 0.6667, 0.4796], ["C", 0.8333, 0.0, 0.4796], ["C", 0.6667, 0.1667, 0.4796], ["C", 0.8333, 0.5, 0.4796], ["C", 0.0, 0.8333, 0.4796], ["C", 0.0, 0.3333, 0.4796], ["Si", 0.1667, 0.6667, 0.438], ["Si", 0.3333, 0.0, 0.438], ["Si", 0.1667, 0.1667, 0.438], ["Si", 0.3333, 0.5, 0.438], ["Si", 0.5, 0.8333, 0.438], ["Si", 0.5, 0.3333, 0.438], ["Si", 0.6667, 0.6667, 0.438], ["Si", 0.8333, 0.0, 0.438], ["Si", 0.6667, 0.1667, 0.438], ["Si", 0.8333, 0.5, 0.438], ["Si", 0.0, 0.8333, 0.438], ["Si", 0.0, 0.3333, 0.438], ["C", 1.0, 0.5, 0.4242], ["C", 0.1667, 0.8333, 0.4242], ["C", 0.0, 0.0, 0.4242], ["C", 0.1667, 0.3333, 0.4242], ["C", 0.3333, 0.6667, 0.4242], ["C", 0.3333, 0.1667, 0.4242], ["C", 0.5, 0.5, 0.4242], ["C", 0.6667, 0.8333, 0.4242], ["C", 0.5, 1.0, 0.4242], ["C", 0.6667, 0.3333, 0.4242], ["C", 0.8333, 0.6667, 0.4242], ["C", 0.8333, 0.1667, 0.4242], ["Si", 1.0, 0.5, 0.3824], ["Si", 0.1667, 0.8333, 0.3824], ["Si", 0.0, 0.0, 0.3824], ["Si", 0.1667, 0.3333, 0.3824], ["Si", 0.3333, 0.6667, 0.3824], ["Si", 0.3333, 0.1667, 0.3824], ["Si", 0.5, 0.5, 0.3824], ["Si", 0.6667, 0.8333, 0.3824], ["Si", 0.5, 1.0, 0.3824], ["Si", 0.6667, 0.3333, 0.3824], ["Si", 0.8333, 0.6667, 0.3824], ["Si", 0.8333, 0.1667, 0.3824], ["C", 0.1667, 0.6667, 0.3685], ["C", 0.3333, 0.0, 0.3685], ["C", 0.1667, 0.1667, 0.3685], ["C", 0.3333, 0.5, 0.3685], ["C", 0.5, 0.8333, 0.3685], ["C", 0.5, 0.3333, 0.3685], ["C", 0.6667, 0.6667, 0.3685], ["C", 0.8333, 0.0, 0.3685], ["C", 0.6667, 0.1667, 0.3685], ["C", 0.8333, 0.5, 0.3685], ["C", 0.0, 0.8333, 0.3685], ["C", 0.0, 0.3333, 0.3685], ["H", 0.1667, 0.6667, 0.3449], ["H", 0.3333, 0.0, 0.3449], ["H", 0.1667, 0.1667, 0.3449], ["H", 0.3333, 0.5, 0.3449], ["H", 0.5, 0.8333, 0.3449], ["H", 0.5, 0.3333, 0.3449], ["H", 0.6667, 0.6667, 0.3449], ["H", 0.8333, 0.0, 0.3449], ["H", 0.6667, 0.1667, 0.3449], ["H", 0.8333, 0.5, 0.3449], ["H", 0.0, 0.8333, 0.3449], ["H", 0.0, 0.3333, 0.3449], ["Si", 0.9973, 0.5023, 0.9979], ["Si", 0.1613, 0.8359, 0.9956], ["Si", 0.9946, 0.9993, 0.9998], ["Si", 0.1641, 0.337, 0.0038], ["Si", 0.3291, 0.6693, 0.997], ["Si", 0.3327, 0.1672, 0.0082], ["Si", 0.4925, 0.5011, 0.997], ["Si", 0.6655, 0.8335, 0.9996], ["Si", 0.5028, 0.0045, 0.9992], ["Si", 0.6644, 0.3344, 0.0003], ["Si", 0.8283, 0.6668, 0.9979], ["Si", 0.8277, 0.1652, 0.0016], ["C", 0.1636, 0.6694, 0.012], ["C", 0.331, 0.9989, 0.0134], ["C", 0.1646, 0.1678, 0.0139], ["C", 0.3307, 0.5047, 0.0138], ["C", 0.4972, 0.8338, 0.0128], ["C", 0.4979, 0.3364, 0.014], ["C", 0.6622, 0.6646, 0.0132], ["C", 0.8312, 0.0005, 0.0148], ["C", 0.6641, 0.1692, 0.0151], ["C", 0.8317, 0.5017, 0.0131], ["C", 0.9965, 0.8336, 0.0128], ["C", 0.9959, 0.3351, 0.0141], ["Si", 0.1659, 0.6673, 0.0542], ["Si", 0.3327, 0.9984, 0.0558], ["Si", 0.1658, 0.1667, 0.0566], ["Si", 0.3335, 0.502, 0.0554], ["Si", 0.4993, 0.8329, 0.0547], ["Si", 0.5007, 0.3349, 0.0562], ["Si", 0.666, 0.6663, 0.0547], ["Si", 0.8323, 0.999, 0.0557], ["Si", 0.6663, 0.1669, 0.0559], ["Si", 0.8338, 0.5009, 0.0549], ["Si", 0.9988, 0.8323, 0.0546], ["Si", 0.9997, 0.3346, 0.0559], ["C", 0.1667, 0.5, 0.0693], ["C", 0.3333, 0.8333, 0.0693], ["C", 0.1667, 1.0, 0.0693], ["C", 0.3333, 0.3333, 0.0693], ["C", 0.5, 0.6667, 0.0693], ["C", 0.5, 0.1667, 0.0693], ["C", 0.6667, 0.5, 0.0693], ["C", 0.8333, 0.8333, 0.0693], ["C", 0.6667, 1.0, 0.0693], ["C", 0.8333, 0.3333, 0.0693], ["C", 0.0, 0.6667, 0.0693], ["C", 0.0, 0.1667, 0.0693], ["Si", 0.1667, 0.5, 0.1111], ["Si", 0.3333, 0.8333, 0.1111], ["Si", 0.1667, 1.0, 0.1111], ["Si", 0.3333, 0.3333, 0.1111], ["Si", 0.5, 0.6667, 0.1111], ["Si", 0.5, 0.1667, 0.1111], ["Si", 0.6667, 0.5, 0.1111], ["Si", 0.8333, 0.8333, 0.1111], ["Si", 0.6667, 1.0, 0.1111], ["Si", 0.8333, 0.3333, 0.1111], ["Si", 0.0, 0.6667, 0.1111], ["Si", 0.0, 0.1667, 0.1111], ["C", 0.1667, 0.6667, 0.125], ["C", 0.3333, 0.0, 0.125], ["C", 0.1667, 0.1667, 0.125], ["C", 0.3333, 0.5, 0.125], ["C", 0.5, 0.8333, 0.125], ["C", 0.5, 0.3333, 0.125], ["C", 0.6667, 0.6667, 0.125], ["C", 0.8333, 0.0, 0.125], ["C", 0.6667, 0.1667, 0.125], ["C", 0.8333, 0.5, 0.125], ["C", 0.0, 0.8333, 0.125], ["C", 0.0, 0.3333, 0.125], ["Si", 0.1667, 0.6667, 0.1667], ["Si", 0.3333, 0.0, 0.1667], ["Si", 0.1667, 0.1667, 0.1667], ["Si", 0.3333, 0.5, 0.1667], ["Si", 0.5, 0.8333, 0.1667], ["Si", 0.5, 0.3333, 0.1667], ["Si", 0.6667, 0.6667, 0.1667], ["Si", 0.8333, 0.0, 0.1667], ["Si", 0.6667, 0.1667, 0.1667], ["Si", 0.8333, 0.5, 0.1667], ["Si", 0.0, 0.8333, 0.1667], ["Si", 0.0, 0.3333, 0.1667], ["C", 1.0, 0.5, 0.1804], ["C", 0.1667, 0.8333, 0.1804], ["C", 0.0, 0.0, 0.1804], ["C", 0.1667, 0.3333, 0.1804], ["C", 0.3333, 0.6667, 0.1804], ["C", 0.3333, 0.1667, 0.1804], ["C", 0.5, 0.5, 0.1804], ["C", 0.6667, 0.8333, 0.1804], ["C", 0.5, 1.0, 0.1804], ["C", 0.6667, 0.3333, 0.1804], ["C", 0.8333, 0.6667, 0.1804], ["C", 0.8333, 0.1667, 0.1804], ["Si", 1.0, 0.5, 0.2222], ["Si", 0.1667, 0.8333, 0.2222], ["Si", 0.0, 0.0, 0.2222], ["Si", 0.1667, 0.3333, 0.2222], ["Si", 0.3333, 0.6667, 0.2222], ["Si", 0.3333, 0.1667, 0.2222], ["Si", 0.5, 0.5, 0.2222], ["Si", 0.6667, 0.8333, 0.2222], ["Si", 0.5, 1.0, 0.2222], ["Si", 0.6667, 0.3333, 0.2222], ["Si", 0.8333, 0.6667, 0.2222], ["Si", 0.8333, 0.1667, 0.2222], ["C", 0.1667, 0.6667, 0.2361], ["C", 0.3333, 0.0, 0.2361], ["C", 0.1667, 0.1667, 0.2361], ["C", 0.3333, 0.5, 0.2361], ["C", 0.5, 0.8333, 0.2361], ["C", 0.5, 0.3333, 0.2361], ["C", 0.6667, 0.6667, 0.2361], ["C", 0.8333, 0.0, 0.2361], ["C", 0.6667, 0.1667, 0.2361], ["C", 0.8333, 0.5, 0.2361], ["C", 0.0, 0.8333, 0.2361], ["C", 0.0, 0.3333, 0.2361], ["H", 0.1667, 0.6667, 0.2597], ["H", 0.3333, 0.0, 0.2597], ["H", 0.1667, 0.1667, 0.2597], ["H", 0.3333, 0.5, 0.2597], ["H", 0.5, 0.8333, 0.2597], ["H", 0.5, 0.3333, 0.2597], ["H", 0.6667, 0.6667, 0.2597], ["H", 0.8333, 0.0, 0.2597], ["H", 0.6667, 0.1667, 0.2597], ["H", 0.8333, 0.5, 0.2597], ["H", 0.0, 0.8333, 0.2597], ["H", 0.0, 0.3333, 0.2597], ["O", 0.0015, 0.0174, 0.9646], ["Y", 0.4902, 0.123, 0.8676], ["Y", 0.7259, 0.4578, 0.8722], ["O", 0.4215, 0.9474, 0.7445], ["O", 0.9668, 0.7964, 0.7778], ["O", 0.6292, 0.2788, 0.9038], ["Y", 0.3346, 0.2811, 0.8018], ["O", 0.9641, 0.9629, 0.9031], ["Y", 0.6477, 0.6617, 0.9318], ["O", 0.5197, 0.895, 0.7024], ["O", 0.9832, 0.5144, 0.6967], ["O", 0.5007, 0.7129, 0.8614], ["O", 0.8231, 0.5452, 0.7422], ["Y", 0.8588, 0.8514, 0.6724], ["O", 0.5336, 0.4784, 0.9001], ["O", 0.3098, 0.2059, 0.7063], ["O", 0.8941, 0.0317, 0.7551], ["Y", 0.1195, 0.124, 0.7396], ["N", 0.0311, 0.913, 0.7055], ["O", 0.5315, 0.7153, 0.7608], ["O", 0.3197, 0.6614, 0.9609], ["O", 0.5286, 0.4005, 0.7692], ["O", 0.6537, 0.3319, 0.9648], ["Y", 0.2851, 0.8968, 0.7882], ["Y", 0.212, 0.4287, 0.9359], ["N", 0.2218, 0.3548, 0.7633], ["O", 0.6711, 0.1768, 0.7606], ["N", 0.6593, 0.8581, 0.9023], ["O", 0.3107, 0.7391, 0.8165], ["O", 0.3267, 0.5149, 0.6952], ["Y", 0.4244, 0.5053, 0.7404], ["O", 0.3352, 0.667, 0.6406], ["Y", 0.9688, 0.2957, 0.8695], ["Y", 0.3605, 0.8739, 0.931], ["Y", 0.2411, 0.682, 0.8641], ["O", 0.5066, 0.0147, 0.9642], ["O", 0.3613, 0.0732, 0.9107], ["Y", 0.8986, 0.9486, 0.7987], ["O", 0.1655, 0.8295, 0.641], ["B", 0.93, 0.4675, 0.8181], ["Y", 0.6677, 0.9623, 0.7478], ["O", 0.9158, 0.391, 0.7923], ["O", 0.6655, 0.655, 0.6943], ["O", 0.7362, 0.2398, 0.8539], ["Y", 0.7599, 0.5873, 0.7861], ["Y", 0.0291, 0.7363, 0.736], ["Y", 0.8432, 0.3506, 0.735], ["Y", 0.6474, 0.1345, 0.6723], ["O", 0.7344, 0.7358, 0.8196], ["Y", 0.5227, 0.735, 0.8107], ["O", 0.2315, 0.505, 0.8905], ["O", 0.6775, 0.335, 0.6428], ["O", 0.6805, 0.8463, 0.6419], ["B", 0.5443, 0.8246, 0.8829], ["O", 0.3354, 0.1749, 0.6409], ["N", 0.1652, 0.8495, 0.9587], ["N", 0.6404, 0.2907, 0.7043], ["O", 0.6795, 0.8397, 0.9642], ["Y", 0.3836, 0.4503, 0.8648], ["O", 0.1722, 0.7716, 0.8983], ["O", 0.5096, 0.5186, 0.6415], ["O", 0.8152, 0.6686, 0.896], ["O", 0.1259, 0.0812, 0.8193], ["O", 0.8214, 0.1653, 0.9664], ["Y", 0.7483, 0.4987, 0.6805], ["O", 0.048, 0.4957, 0.8359], ["Y", 0.6951, 0.1596, 0.8088], ["O", 0.165, 0.6814, 0.7637], ["O", 0.9897, 0.492, 0.9616], ["Y", 0.8062, 0.3119, 0.9333], ["Y", 0.812, 0.8475, 0.8689], ["O", 0.1625, 0.2672, 0.8533], ["Y", 0.2144, 0.0017, 0.6748], ["N", 0.473, 0.4887, 0.9606], ["B", 0.0675, 0.1373, 0.8397], ["Y", 0.1771, 0.514, 0.7902], ["Y", 0.487, 0.2035, 0.7418], ["Y", 0.1687, 0.6669, 0.6681], ["O", 0.4576, 0.8902, 0.8826], ["O", 0.2716, 0.8464, 0.7018], ["O", 0.1668, 0.3285, 0.6414], ["Y", 0.9966, 0.3251, 0.6699], ["O", 0.0085, 0.4948, 0.6396], ["O", 0.272, 0.0906, 0.7675], ["O", 0.8354, 0.515, 0.8247], ["O", 0.4857, 0.9942, 0.6415], ["O", 0.6786, 0.9588, 0.7964], ["B", 0.4011, 0.8921, 0.7165], ["Y", 0.348, 0.3503, 0.6686], ["O", 0.8245, 0.6639, 0.9618], ["O", 0.8464, 0.1856, 0.703], ["Y", 0.9843, 0.6631, 0.9258], ["O", 0.8435, 0.673, 0.6429], ["N", 0.9136, 0.072, 0.8436], ["Y", 0.5092, 0.7033, 0.6726], ["O", 0.2468, 0.2519, 0.9302], ["O", 0.8321, 0.1734, 0.641], ["O", 0.9166, 0.4707, 0.8978], ["O", 0.9602, 0.2451, 0.9156], ["Y", 0.4745, 0.3037, 0.9324], ["O", 0.3651, 0.4995, 0.8168], ["Y", 0.15, 0.0214, 0.9276], ["O", 0.4827, 0.3198, 0.8473], ["O", 0.4611, 0.0595, 0.8179], ["O", 0.0241, 0.0041, 0.6421], ["Y", 0.8404, 0.02, 0.9335]]}, "structure_after_r2scan": {"lattice_angstrom": [[9.228, 5.328, 0.0], [-9.228, 5.328, 0.0], [0.0, 0.0, 45.323]], "sites_fractional": [["Si", 0.0019, 0.4978, 0.6035], ["Si", 0.1672, 0.8326, 0.6041], ["Si", 0.0068, 0.0015, 0.6056], ["Si", 0.1685, 0.3316, 0.604], ["Si", 0.3358, 0.6666, 0.6041], ["Si", 0.3359, 0.167, 0.6043], ["Si", 0.5046, 0.5035, 0.6046], ["Si", 0.6716, 0.8367, 0.6054], ["Si", 0.4973, 0.9976, 0.6055], ["Si", 0.6697, 0.3325, 0.6062], ["Si", 0.8371, 0.6665, 0.606], ["Si", 0.8341, 0.1666, 0.6044], ["C", 0.1687, 0.6665, 0.5906], ["C", 0.3333, 0.9995, 0.5907], ["C", 0.1695, 0.1669, 0.5905], ["C", 0.3352, 0.4996, 0.5909], ["C", 0.5029, 0.8337, 0.5913], ["C", 0.5038, 0.335, 0.5917], ["C", 0.6711, 0.6691, 0.5915], ["C", 0.8382, 0.0015, 0.5916], ["C", 0.6663, 0.1651, 0.5914], ["C", 0.835, 0.4996, 0.5914], ["C", 0.0012, 0.8329, 0.5911], ["C", 0.0018, 0.3318, 0.5904], ["Si", 0.167, 0.6667, 0.549], ["Si", 0.3332, 0.9999, 0.5492], ["Si", 0.1668, 0.1664, 0.5491], ["Si", 0.3336, 0.4998, 0.5492], ["Si", 0.5007, 0.8335, 0.5495], ["Si", 0.5009, 0.3336, 0.5496], ["Si", 0.6676, 0.6672, 0.5496], ["Si", 0.8342, 0.0001, 0.5496], ["Si", 0.6662, 0.1663, 0.5496], ["Si", 0.8332, 0.4999, 0.5495], ["Si", 0.9998, 0.8331, 0.5494], ["Si", 0.0002, 0.3327, 0.5489], ["C", 0.1667, 0.5, 0.5353], ["C", 0.3333, 0.8333, 0.5353], ["C", 0.1667, 1.0, 0.5353], ["C", 0.3333, 0.3333, 0.5353], ["C", 0.5, 0.6667, 0.5353], ["C", 0.5, 0.1667, 0.5353], ["C", 0.6667, 0.5, 0.5353], ["C", 0.8333, 0.8333, 0.5353], ["C", 0.6667, 1.0, 0.5353], ["C", 0.8333, 0.3333, 0.5353], ["C", 0.0, 0.6667, 0.5353], ["C", 0.0, 0.1667, 0.5353], ["Si", 0.1667, 0.5, 0.4935], ["Si", 0.3333, 0.8333, 0.4935], ["Si", 0.1667, 1.0, 0.4935], ["Si", 0.3333, 0.3333, 0.4935], ["Si", 0.5, 0.6667, 0.4935], ["Si", 0.5, 0.1667, 0.4935], ["Si", 0.6667, 0.5, 0.4935], ["Si", 0.8333, 0.8333, 0.4935], ["Si", 0.6667, 1.0, 0.4935], ["Si", 0.8333, 0.3333, 0.4935], ["Si", 0.0, 0.6667, 0.4935], ["Si", 0.0, 0.1667, 0.4935], ["C", 0.1667, 0.6667, 0.4796], ["C", 0.3333, 0.0, 0.4796], ["C", 0.1667, 0.1667, 0.4796], ["C", 0.3333, 0.5, 0.4796], ["C", 0.5, 0.8333, 0.4796], ["C", 0.5, 0.3333, 0.4796], ["C", 0.6667, 0.6667, 0.4796], ["C", 0.8333, 0.0, 0.4796], ["C", 0.6667, 0.1667, 0.4796], ["C", 0.8333, 0.5, 0.4796], ["C", 0.0, 0.8333, 0.4796], ["C", 0.0, 0.3333, 0.4796], ["Si", 0.1667, 0.6667, 0.438], ["Si", 0.3333, 0.0, 0.438], ["Si", 0.1667, 0.1667, 0.438], ["Si", 0.3333, 0.5, 0.438], ["Si", 0.5, 0.8333, 0.438], ["Si", 0.5, 0.3333, 0.438], ["Si", 0.6667, 0.6667, 0.438], ["Si", 0.8333, 0.0, 0.438], ["Si", 0.6667, 0.1667, 0.438], ["Si", 0.8333, 0.5, 0.438], ["Si", 0.0, 0.8333, 0.438], ["Si", 0.0, 0.3333, 0.438], ["C", 1.0, 0.5, 0.4242], ["C", 0.1667, 0.8333, 0.4242], ["C", 0.0, 0.0, 0.4242], ["C", 0.1667, 0.3333, 0.4242], ["C", 0.3333, 0.6667, 0.4242], ["C", 0.3333, 0.1667, 0.4242], ["C", 0.5, 0.5, 0.4242], ["C", 0.6667, 0.8333, 0.4242], ["C", 0.5, 1.0, 0.4242], ["C", 0.6667, 0.3333, 0.4242], ["C", 0.8333, 0.6667, 0.4242], ["C", 0.8333, 0.1667, 0.4242], ["Si", 1.0, 0.5, 0.3824], ["Si", 0.1667, 0.8333, 0.3824], ["Si", 0.0, 0.0, 0.3824], ["Si", 0.1667, 0.3333, 0.3824], ["Si", 0.3333, 0.6667, 0.3824], ["Si", 0.3333, 0.1667, 0.3824], ["Si", 0.5, 0.5, 0.3824], ["Si", 0.6667, 0.8333, 0.3824], ["Si", 0.5, 1.0, 0.3824], ["Si", 0.6667, 0.3333, 0.3824], ["Si", 0.8333, 0.6667, 0.3824], ["Si", 0.8333, 0.1667, 0.3824], ["C", 0.1667, 0.6667, 0.3685], ["C", 0.3333, 0.0, 0.3685], ["C", 0.1667, 0.1667, 0.3685], ["C", 0.3333, 0.5, 0.3685], ["C", 0.5, 0.8333, 0.3685], ["C", 0.5, 0.3333, 0.3685], ["C", 0.6667, 0.6667, 0.3685], ["C", 0.8333, 0.0, 0.3685], ["C", 0.6667, 0.1667, 0.3685], ["C", 0.8333, 0.5, 0.3685], ["C", 0.0, 0.8333, 0.3685], ["C", 0.0, 0.3333, 0.3685], ["H", 0.1667, 0.6667, 0.3449], ["H", 0.3333, 0.0, 0.3449], ["H", 0.1667, 0.1667, 0.3449], ["H", 0.3333, 0.5, 0.3449], ["H", 0.5, 0.8333, 0.3449], ["H", 0.5, 0.3333, 0.3449], ["H", 0.6667, 0.6667, 0.3449], ["H", 0.8333, 0.0, 0.3449], ["H", 0.6667, 0.1667, 0.3449], ["H", 0.8333, 0.5, 0.3449], ["H", 0.0, 0.8333, 0.3449], ["H", 0.0, 0.3333, 0.3449], ["Si", 0.9983, 0.5019, 0.9975], ["Si", 0.161, 0.8349, 0.9952], ["Si", 0.9931, 0.9972, 0.9998], ["Si", 0.1661, 0.3346, 0.0086], ["Si", 0.3283, 0.6687, 0.9964], ["Si", 0.334, 0.1658, 0.0081], ["Si", 0.4945, 0.4993, 0.9967], ["Si", 0.665, 0.831, 0.9994], ["Si", 0.5024, 0.0028, 0.9987], ["Si", 0.6648, 0.3329, 1.0], ["Si", 0.8289, 0.6655, 0.9976], ["Si", 0.8262, 0.1616, 0.0013], ["C", 0.1636, 0.6683, 0.0118], ["C", 0.3309, 0.9973, 0.0132], ["C", 0.1645, 0.1651, 0.0144], ["C", 0.3314, 0.5034, 0.0132], ["C", 0.4969, 0.832, 0.0124], ["C", 0.4984, 0.3349, 0.014], ["C", 0.6628, 0.6633, 0.0132], ["C", 0.8303, 0.9987, 0.0147], ["C", 0.6644, 0.1677, 0.0148], ["C", 0.8326, 0.5003, 0.0128], ["C", 0.9966, 0.8328, 0.0126], ["C", 0.9973, 0.333, 0.0132], ["Si", 0.1657, 0.6675, 0.0539], ["Si", 0.333, 0.9985, 0.0557], ["Si", 0.1657, 0.1654, 0.0573], ["Si", 0.334, 0.5023, 0.0558], ["Si", 0.4992, 0.8329, 0.0544], ["Si", 0.5009, 0.3343, 0.0561], ["Si", 0.6663, 0.666, 0.0545], ["Si", 0.8316, 0.9981, 0.0556], ["Si", 0.6659, 0.1661, 0.0556], ["Si", 0.834, 0.5009, 0.0546], ["Si", 0.9983, 0.8318, 0.0544], ["Si", 0.9993, 0.3342, 0.0562], ["C", 0.1667, 0.5, 0.0693], ["C", 0.3333, 0.8333, 0.0693], ["C", 0.1667, 1.0, 0.0693], ["C", 0.3333, 0.3333, 0.0693], ["C", 0.5, 0.6667, 0.0693], ["C", 0.5, 0.1667, 0.0693], ["C", 0.6667, 0.5, 0.0693], ["C", 0.8333, 0.8333, 0.0693], ["C", 0.6667, 1.0, 0.0693], ["C", 0.8333, 0.3333, 0.0693], ["C", 0.0, 0.6667, 0.0693], ["C", 0.0, 0.1667, 0.0693], ["Si", 0.1667, 0.5, 0.1111], ["Si", 0.3333, 0.8333, 0.1111], ["Si", 0.1667, 1.0, 0.1111], ["Si", 0.3333, 0.3333, 0.1111], ["Si", 0.5, 0.6667, 0.1111], ["Si", 0.5, 0.1667, 0.1111], ["Si", 0.6667, 0.5, 0.1111], ["Si", 0.8333, 0.8333, 0.1111], ["Si", 0.6667, 1.0, 0.1111], ["Si", 0.8333, 0.3333, 0.1111], ["Si", 0.0, 0.6667, 0.1111], ["Si", 0.0, 0.1667, 0.1111], ["C", 0.1667, 0.6667, 0.125], ["C", 0.3333, 0.0, 0.125], ["C", 0.1667, 0.1667, 0.125], ["C", 0.3333, 0.5, 0.125], ["C", 0.5, 0.8333, 0.125], ["C", 0.5, 0.3333, 0.125], ["C", 0.6667, 0.6667, 0.125], ["C", 0.8333, 0.0, 0.125], ["C", 0.6667, 0.1667, 0.125], ["C", 0.8333, 0.5, 0.125], ["C", 0.0, 0.8333, 0.125], ["C", 0.0, 0.3333, 0.125], ["Si", 0.1667, 0.6667, 0.1667], ["Si", 0.3333, 0.0, 0.1667], ["Si", 0.1667, 0.1667, 0.1667], ["Si", 0.3333, 0.5, 0.1667], ["Si", 0.5, 0.8333, 0.1667], ["Si", 0.5, 0.3333, 0.1667], ["Si", 0.6667, 0.6667, 0.1667], ["Si", 0.8333, 0.0, 0.1667], ["Si", 0.6667, 0.1667, 0.1667], ["Si", 0.8333, 0.5, 0.1667], ["Si", 0.0, 0.8333, 0.1667], ["Si", 0.0, 0.3333, 0.1667], ["C", 1.0, 0.5, 0.1804], ["C", 0.1667, 0.8333, 0.1804], ["C", 0.0, 0.0, 0.1804], ["C", 0.1667, 0.3333, 0.1804], ["C", 0.3333, 0.6667, 0.1804], ["C", 0.3333, 0.1667, 0.1804], ["C", 0.5, 0.5, 0.1804], ["C", 0.6667, 0.8333, 0.1804], ["C", 0.5, 1.0, 0.1804], ["C", 0.6667, 0.3333, 0.1804], ["C", 0.8333, 0.6667, 0.1804], ["C", 0.8333, 0.1667, 0.1804], ["Si", 1.0, 0.5, 0.2222], ["Si", 0.1667, 0.8333, 0.2222], ["Si", 0.0, 0.0, 0.2222], ["Si", 0.1667, 0.3333, 0.2222], ["Si", 0.3333, 0.6667, 0.2222], ["Si", 0.3333, 0.1667, 0.2222], ["Si", 0.5, 0.5, 0.2222], ["Si", 0.6667, 0.8333, 0.2222], ["Si", 0.5, 1.0, 0.2222], ["Si", 0.6667, 0.3333, 0.2222], ["Si", 0.8333, 0.6667, 0.2222], ["Si", 0.8333, 0.1667, 0.2222], ["C", 0.1667, 0.6667, 0.2361], ["C", 0.3333, 0.0, 0.2361], ["C", 0.1667, 0.1667, 0.2361], ["C", 0.3333, 0.5, 0.2361], ["C", 0.5, 0.8333, 0.2361], ["C", 0.5, 0.3333, 0.2361], ["C", 0.6667, 0.6667, 0.2361], ["C", 0.8333, 0.0, 0.2361], ["C", 0.6667, 0.1667, 0.2361], ["C", 0.8333, 0.5, 0.2361], ["C", 0.0, 0.8333, 0.2361], ["C", 0.0, 0.3333, 0.2361], ["H", 0.1667, 0.6667, 0.2597], ["H", 0.3333, 0.0, 0.2597], ["H", 0.1667, 0.1667, 0.2597], ["H", 0.3333, 0.5, 0.2597], ["H", 0.5, 0.8333, 0.2597], ["H", 0.5, 0.3333, 0.2597], ["H", 0.6667, 0.6667, 0.2597], ["H", 0.8333, 0.0, 0.2597], ["H", 0.6667, 0.1667, 0.2597], ["H", 0.8333, 0.5, 0.2597], ["H", 0.0, 0.8333, 0.2597], ["H", 0.0, 0.3333, 0.2597], ["O", 0.0034, 0.0208, 0.9647], ["Y", 0.4898, 0.1153, 0.867], ["Y", 0.7247, 0.45, 0.8716], ["O", 0.4266, 0.9346, 0.7443], ["O", 0.9523, 0.7831, 0.7769], ["O", 0.6271, 0.2704, 0.9035], ["Y", 0.3327, 0.2672, 0.8017], ["O", 0.9598, 0.954, 0.9035], ["Y", 0.6475, 0.6554, 0.9316], ["O", 0.5267, 0.8863, 0.7021], ["O", 0.9821, 0.5081, 0.6968], ["O", 0.4907, 0.699, 0.8619], ["O", 0.8221, 0.5298, 0.7434], ["Y", 0.8592, 0.8438, 0.6718], ["O", 0.5345, 0.4713, 0.8995], ["O", 0.309, 0.2013, 0.7065], ["O", 0.8916, 0.0188, 0.7549], ["Y", 0.1173, 0.1079, 0.7398], ["N", 0.0328, 0.9003, 0.7049], ["O", 0.5281, 0.6953, 0.7613], ["O", 0.3163, 0.6576, 0.9604], ["O", 0.5242, 0.3852, 0.7687], ["O", 0.6536, 0.3307, 0.9644], ["Y", 0.2955, 0.8865, 0.7874], ["Y", 0.1958, 0.422, 0.9347], ["N", 0.2171, 0.3402, 0.7631], ["O", 0.6725, 0.1642, 0.7608], ["N", 0.6559, 0.8493, 0.9018], ["O", 0.3116, 0.7262, 0.8162], ["O", 0.3224, 0.5066, 0.6947], ["Y", 0.4172, 0.4868, 0.7397], ["O", 0.3344, 0.6646, 0.6405], ["Y", 0.9647, 0.2884, 0.8693], ["Y", 0.3573, 0.8696, 0.9306], ["Y", 0.2409, 0.6735, 0.8636], ["O", 0.5051, 0.0123, 0.9635], ["O", 0.357, 0.0678, 0.9099], ["Y", 0.8929, 0.9353, 0.7985], ["O", 0.1643, 0.8262, 0.6406], ["B", 0.9291, 0.4565, 0.818], ["Y", 0.665, 0.9468, 0.7477], ["O", 0.9182, 0.3776, 0.7927], ["O", 0.6645, 0.6441, 0.6933], ["O", 0.7354, 0.234, 0.8537], ["Y", 0.7518, 0.5735, 0.7858], ["Y", 0.0241, 0.7242, 0.7369], ["Y", 0.8438, 0.3379, 0.7349], ["Y", 0.6506, 0.1272, 0.6717], ["O", 0.7314, 0.7231, 0.8211], ["Y", 0.5207, 0.7188, 0.811], ["O", 0.2265, 0.4949, 0.8908], ["O", 0.6759, 0.3305, 0.6425], ["O", 0.6794, 0.8421, 0.6419], ["B", 0.5389, 0.8136, 0.8828], ["O", 0.3333, 0.17, 0.6405], ["N", 0.1654, 0.8484, 0.9582], ["N", 0.6414, 0.2802, 0.7041], ["O", 0.6805, 0.8353, 0.964], ["Y", 0.3778, 0.4362, 0.865], ["O", 0.1705, 0.7636, 0.8975], ["O", 0.5058, 0.5129, 0.641], ["O", 0.8147, 0.6617, 0.8954], ["O", 0.1181, 0.0739, 0.8187], ["O", 0.8211, 0.1616, 0.9661], ["Y", 0.7503, 0.4902, 0.68], ["O", 0.0469, 0.4871, 0.8362], ["Y", 0.7001, 0.1458, 0.809], ["O", 0.1633, 0.6712, 0.764], ["O", 0.9932, 0.4871, 0.9612], ["Y", 0.8034, 0.3075, 0.9333], ["Y", 0.8098, 0.84, 0.8688], ["O", 0.1555, 0.2568, 0.8536], ["Y", 0.2183, 0.9972, 0.6746], ["N", 0.4741, 0.4855, 0.9604], ["B", 0.0594, 0.1293, 0.8393], ["Y", 0.1762, 0.5017, 0.7901], ["Y", 0.4892, 0.1926, 0.7417], ["Y", 0.1675, 0.6642, 0.668], ["O", 0.4545, 0.8816, 0.8823], ["O", 0.2826, 0.8463, 0.7007], ["O", 0.1683, 0.3265, 0.6408], ["Y", 0.0016, 0.3227, 0.6702], ["O", 0.0087, 0.492, 0.6396], ["O", 0.2722, 0.0746, 0.7673], ["O", 0.8332, 0.5028, 0.8239], ["O", 0.4853, 0.9927, 0.6412], ["O", 0.6731, 0.9408, 0.796], ["B", 0.408, 0.8846, 0.716], ["Y", 0.3464, 0.3436, 0.668], ["O", 0.8257, 0.6614, 0.9615], ["O", 0.851, 0.1785, 0.7023], ["Y", 0.9834, 0.6603, 0.9251], ["O", 0.8415, 0.667, 0.6425], ["N", 0.9054, 0.065, 0.8429], ["Y", 0.5077, 0.6943, 0.6722], ["O", 0.2441, 0.2519, 0.9304], ["O", 0.8354, 0.1735, 0.6407], ["O", 0.9144, 0.4645, 0.8978], ["O", 0.9596, 0.2411, 0.9158], ["Y", 0.4728, 0.2989, 0.9318], ["O", 0.362, 0.4839, 0.8171], ["Y", 0.1488, 0.021, 0.9276], ["O", 0.4765, 0.3068, 0.8472], ["O", 0.4655, 0.0497, 0.8178], ["O", 0.0209, 0.0003, 0.6418], ["Y", 0.8364, 0.0139, 0.9333]]}, "definitions": "The barrier for holes is the channel's valence edge less the insulator's, and that for electrons is the insulator's conduction edge less the channel's. By our own rule, the glass's valence edge passes over one filled level for every 20 anions, which in oxides usually puts it 0.2 to 0.7 eV under the highest, and with nitrogen can put it further. Its conduction edge passes over up to as many empty levels that are spread over fewer than ten atoms.", "run_times": ["r²SCAN and HSE06 on the channel's crystal (8 atoms): 8 s on 16 vCPUs (Intel Xeon).", "melt, quench and vibrations of the glass with PET-MAD, 6 runs (102 atoms): 840 to 2,769 s each on 4 vCPUs (AMD EPYC, Intel Xeon).", "r²SCAN relaxation of the glass in the DFT code, 6 runs (102 atoms): 147 to 374 s each on 16 vCPUs (AMD EPYC, Intel Xeon).", "levels of the glass in the DFT code, once with HSE06 and twice with dielectric-dependent PBE0, 6 runs (102 atoms): 163 to 333 s each on 16 vCPUs (AMD EPYC, Intel Xeon).", "melt and quench of the insulator on the channel with PET-MAD, 10 runs (274 atoms): 671 to 1,818 s each on 16 vCPUs (AMD EPYC, Intel Xeon).", "r²SCAN relaxation of the stack in the DFT code, 10 runs (370 atoms): 213 to 967 s each on 16 vCPUs (AMD EPYC, Intel Xeon)."]}